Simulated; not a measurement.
{"formula": "LaAgZn2", "space_group": "Cmcm", "property": "relaxed structure and formation energy", "method": {"name": "r²SCAN", "program": "dft", "known_error": "On alloys and other crystals with few anions or none in our tests, it missed measured formation enthalpies by 0.05 eV per atom and volumes by 1.5% on average. Its competing phases and elements may have used any of our builds. Put on one zero, their energies agreed within 0.13 meV per atom in nine of ten, but about one magnetic run in fifty ended in another state."}, "notes": ["A learned potential took the relaxation's first steps, and DFT finished it. No distortion of lower symmetry was looked for, except any that an order of spins or orbitals brings, so the crystal may be unstable against one.", "The hull is built from a list of measured and predicted phases of these elements, in the same method. Most of those were relaxed by a learned potential and then loosely by DFT, which in a few left the potential's cell as it was.", "In our tests the cohesive energies of 22 transition metals missed by 0.4 eV per atom on average, and a compound carries its elements' errors in proportion.", "The states at the Fermi level are averaged over about 0.1 eV.", "The formation energy is relative to double hcp La, fcc Ag and hcp Zn."], "structure": {"cell": {"a": 4.736, "b": 10.301, "c": 6.837}, "sites": [["La", "4c", 0, 0.0972, 0.25], ["Ag", "4c", 0, 0.7982, 0.25], ["Zn", "8f", 0, 0.3811, 0.0655]], "relaxed_in": "r²SCAN", "before_relaxation": {"source": "a calculated one from the Alexandria database", "space_group": "Cmcm", "cell": {"a": 4.758, "b": 10.369, "c": 6.903}, "sites": [["La", "4c", 0, 0.0951, 0.25], ["Ag", "4c", 0, 0.7966, 0.25], ["Zn", "8f", 0, 0.3796, 0.0632]]}}, "values": {"formation_energy_eV_per_atom": -0.327, "energy_above_hull_meV_per_atom": 18, "cohesive_energy_eV_per_atom": 2.76, "band_gap_eV": 0.0, "states_at_fermi_level_per_eV_per_atom": 0.61, "unenhanced_sommerfeld_coefficient_mJ_per_K2_per_mol_of_atoms": 1.43, "density_g_per_cm3": 7.52, "volume_Å3_per_atom": 20.85, "magnetic_order": "none", "dimensions_of_bonding": 3, "is_polar": false, "nearest_neighbours_Å": {"Zn–Zn": 2.52, "Ag–Zn": 2.82, "La–Ag": 3.08}, "neighbours": {"La": "5 Ag (1 at 3.08, 2 at 3.15 and 2 at 3.58 Å), 10 Zn (2 at 3.18, 4 at 3.21 and 4 at 3.49 Å) and 2 La at 3.96 Å", "Ag": "6 Zn (4 at 2.82 and 2 at 2.84 Å) and 5 La (1 at 3.08, 2 at 3.15 and 2 at 3.58 Å)", "Zn": "2 Zn at 2.52 and 2.61 Å, 3 Ag (2 at 2.82 and 1 at 2.84 Å) and 5 La (1 at 3.18, 2 at 3.21 and 2 at 3.49 Å)"}, "lowest_mixture_of_other_formulas": [{"formula": "LaZn4", "space_group": "Cmcm", "share_of_atoms": 0.625, "formation_energy_eV_per_atom": -0.372, "structure_is_from": "the Materials Project"}, {"formula": "LaAg2", "space_group": "Imma", "share_of_atoms": 0.375, "formation_energy_eV_per_atom": -0.3, "structure_is_from": "the Materials Project"}], "energy_above_that_mixture_meV_per_atom": 18}, "notes_on_the_results": {"notes": ["Another structure of this formula, one built by analogy with a form of PrAgZn₂, in space group Pnma, lies 8 meV per atom below the crystal. That structure has a formation energy of −0.335 eV per atom and 20.8 Å³ per atom, and is listed with 16 atoms in its primitive cell. On its own mesh of k-points, that structure's gap is zero in r²SCAN.", "The relaxed crystal is itself among the listed phases, one from Alexandria.", "No lower state came from starting with parallel or opposed spins."]}, "run_times": {"relaxation_and_ground_state": ["The learned potential PET-MAD, first guess at the structure, which DFT may not use (8 atoms): 14 s on 4 vCPUs (Intel Xeon).", "r²SCAN single point, 7 runs (8 atoms): from 11 s (192 k-points, light settings) to 55 s (192 k-points, spin-polarised, light settings) on 4 vCPUs (Intel Xeon), summing to 2.9 min.", "r²SCAN single point, 4 runs (16 atoms, 96 k-points, spin-polarised, light settings): 14 to 16 s each on 16 vCPUs (AMD EPYC), summing to 59 s.", "r²SCAN relaxation (8 atoms, 240 k-points, 6 steps): 7 s on 16 vCPUs (AMD EPYC).", "r²SCAN single point with band energies (8 atoms, 300 k-points, bands at 262 k-points): 10 s on 16 vCPUs (AMD EPYC).", "Together these used 33 vCPU-minutes."]}}